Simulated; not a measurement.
{"formula": "Na2CO3·10H2O", "space_group": "Cc", "property": "Bader charges", "method": {"name": "r²SCAN+rVV10, with Bader's analysis of the density", "program": "our DFT code", "known_error": "In our tests on over 100 crystals, our DFT code's and VASP's mean charges of an element differed by 0.01 e in the median, and by about 0.3 e at most, in perchlorates, where our DFT code's match a calculation with all the electrons."}, "notes": ["Sites are numbered by element in the order of the structure's list, and are given only where an element's atoms differ by 0.05 e or more.", "A Bader charge is not an oxidation state: in a salt it's usually smaller, and in an alloy it also counts how the atoms share the space.", "Our own script averages the atoms' charges, and gives any maximum of the density on a bond between two like atoms of a non-metal or metalloid to those atoms.", "The remaining notes are on the crystal's structure and ground state.", "In a crystal of molecules, the gap in r²SCAN+rVV10 was typically 35 to 45% narrower than by G₀W₀ in our tests."], "values": {"mean_charges_e": {"Na": 0.9, "H": 0.62, "C": 2.34, "O": -1.28}, "charges_of_unlike_sites_e": {"O1": -1.27, "O2": -1.27, "O3": -1.27, "O4": -1.26, "O5": -1.28, "O6": -1.27, "O7": -1.27, "O8": -1.32, "O9": -1.26, "O10": -1.3, "O11": -1.27, "O12": -1.27, "O13": -1.31}, "mean_basin_volumes_Å3": {"Na": 8.5, "H": 1.8, "C": 3.2, "O": 18.6}}, "structure": {"cell": {"a": 12.494, "b": 8.621, "c": 12.451, "beta": 115.05}, "sites": [["Na", "4a", -0.0016, 0.0373, -0.0029], ["Na", "4a", 0.2347, 0.4618, 0.7462], ["H", "4a", 0.0034, 0.4613, 0.2562], ["H", "4a", 0.0283, 0.2045, 0.6569], ["H", "4a", 0.0524, 0.369, 0.9349], ["H", "4a", 0.0518, 0.2545, 0.1898], ["H", "4a", 0.0995, 0.3828, 0.4968], ["H", "4a", 0.1373, 0.1149, 0.2427], ["H", "4a", 0.1356, 0.2331, 0.8526], ["H", "4a", 0.1588, 0.2836, 0.0344], ["H", "4a", 0.1839, 0.2442, 0.5619], ["H", "4a", 0.1966, 0.1226, 0.7964], ["H", "4a", 0.2461, 0.0125, 0.6517], ["H", "4a", 0.2546, 0.0187, 0.5303], ["H", "4a", 0.2614, 0.3706, 0.4704], ["H", "4a", 0.3022, 0.2237, 0.2131], ["H", "4a", 0.2917, 0.2627, 0.3874], ["H", "4a", 0.3483, 0.3262, 0.1375], ["H", "4a", 0.429, 0.2146, 0.0468], ["H", "4a", 0.4465, 0.2677, 0.851], ["H", "4a", 0.4732, 0.385, 0.7732], ["H", "4a", 0.4757, 0.0186, 0.6212], ["C", "4a", 0.3754, 0.0066, 0.8906], ["O", "4a", 0.0375, 0.4502, 0.1984], ["O", "4a", 0.0554, 0.1399, 0.1913], ["O", "4a", 0.0884, 0.2669, 0.9588], ["O", "4a", 0.1578, 0.2226, 0.7853], ["O", "4a", 0.1804, 0.3582, 0.5538], ["O", "4a", 0.2035, 0.0468, 0.5696], ["O", "4a", 0.2838, 0.3162, 0.1633], ["O", "4a", 0.2906, 0.061, 0.3028], ["O", "4a", 0.3016, 0.3682, 0.4171], ["O", "4a", 0.3643, 0.0348, 0.9862], ["O", "4a", 0.4335, 0.3757, 0.8264], ["O", "4a", 0.4546, 0.3156, 0.0857], ["O", "4a", 0.47, 0.0471, 0.8803]], "relaxed_in": "r²SCAN+rVV10", "starting_structure": "a measured one from the Crystallography Open Database"}, "ground_state": {"method": "r²SCAN+rVV10", "program": "our DFT code", "energy_above_hull_meV_per_atom": 0, "magnetic_order": "none"}, "run_times": {"this_property": ["Our DFT code, r²SCAN+rVV10 single point with Bader charges (72 atoms, 75 k-points): 32 s on 16 vCPUs (AMD EPYC)."]}}